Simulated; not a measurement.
{"formula": "AgZn2InTe4", "space_group": "I-42m", "property": "point defect", "of": {"defect": "Ag vacancy"}, "method": {"name": "r²SCAN+rVV10 supercell at one k-point, searched from several starting structures in PBEsol, corrected for its size, and set against HSE06's band edges", "program": "VASP 6.6.1, with our DFT code for the band edges and the permittivity, and pydefect 0.10.1 for the correction"}, "notes": ["Charges from +1 to −1 were calculated, in a supercell of 48 atoms whose images lie 11.7 Å apart. There, at one mean-value k-point, away from Γ, VASP relaxed six defect structures with PBEsol, and then, with r²SCAN+rVV10, the best at each charge that the defect held. A relaxation stops, often at its first step in the second functional, once it is predicted to gain under 4 meV more in the first or 8 meV in the second, and that gain is counted. One that runs out of steps may have up to 50 meV left. The size correction (after Kumagai and Oba) uses a static permittivity of 11.1 to 11.4 by axis.", "The remaining notes are on the crystal's structure and ground state.", "r²SCAN+rVV10 puts Cu's and Ag's filled d levels too high, so such a compound's gap is typically 0.6 to 1.1 eV too narrow, and can close.", "With spin–orbit coupling a gap in r²SCAN+rVV10 is usually too narrow, so it needn't be nearer the real one than the gap without."], "structure": {"cell": {"a": 6.259, "c": 12.526}, "sites": [["Ag", "2a", 0, 0, 0], ["Zn", "4d", 0, 0.5, 0.25], ["In", "2b", 0, 0, 0.5], ["Te", "8i", 0.2472, 0.2472, 0.1335]], "relaxed_in": "r²SCAN+rVV10", "starting_structure": "a calculated one from the Materials Project"}, "values": {"host_band_gap_eV": 1.53, "stable_charges": [0, -1], "transition_levels": [{"charges": "0/-1", "above_valence_band_eV": 0.05, "below_conduction_band_eV": 1.48, "kind": "shallow acceptor"}], "formation_energy_with_fermi_level_at_valence_band_top_eV": {"0": 0.75, "-1": 0.8}, "formation_energy_with_fermi_level_in_mid_gap_eV": 0.04, "growth_for_these_energies": {"favours_the_defect": "most", "chemical_potentials_from_elements_at_0_K_eV": {"Ag": -0.18}, "in_equilibrium_with": ["the phases into which the crystal would decompose, in its place", "elemental Te", "solid ZnTe from the Materials Project", "solid AgInTe₂ from the Materials Project", "solid ZnIn₂Te₄ from the Materials Project"]}, "opposite_growth": {"chemical_potentials_from_elements_at_0_K_eV": {"Ag": 0.0}, "in_equilibrium_with": ["the phases into which the crystal would decompose, in its place", "elemental Ag"], "adds_to_formation_energy_eV": 0.18}}, "ground_state": {"method": "r²SCAN+rVV10", "program": "our DFT code", "energy_above_hull_meV_per_atom": 10, "magnetic_order": "none"}, "notes_on_the_results": {"notes": ["Aligned by the mean electrostatic potential, HSE06's valence-band top lies 0.26 eV below r²SCAN+rVV10's, and its conduction-band bottom 0.20 eV above r²SCAN+rVV10's, whose gap is 1.07 eV with the supercell's settings. These values leave out spin–orbit coupling, which narrows the ground state's gap by 0.24 eV. Unless it is said below, a deep level stays put while those edges move, so its depth changes by that edge's shift.", "The level (0/−1) is shallow: no deeper state of its hole was found by a search that began in PBEsol, and a hydrogen-like model with a calculated band mass of 0.5 free-electron masses binds it by roughly 0.054 eV.", "At a charge of −1, its 4 nearest Te (at first 2.75 Å away) move about 0.2 Å inwards.", "These energies put the crystal 10 meV per atom above its competing phases of other formulas, which is within the functional's error, so it is taken as level with them, which narrows the chemical potentials' range or fixes them.", "With the Fermi level less than 0.73 eV below the conduction-band bottom its energy is below zero, so it would form until it had pushed the Fermi level back."], "on_the_method": {"known_error": "This sort of defect wasn't checked systematically, but donors' levels deeper than 0.1 eV were 0.4 eV from measured ones on average, and anion vacancies' 0.6 eV; formation energies were 0.5 eV off for Schottky and Frenkel pairs, nearly all in halides, and a like calculation of neutral oxygen vacancies was 0.8 eV off."}}, "run_times": {"this_property": ["Our DFT code, r²SCAN single point, 2 runs (8 atoms): 7 s (36 k-points) and 28 s (147 k-points) on 4 vCPUs.", "Our DFT code, r²SCAN single point with band energies, 2 runs (8 atoms, 36 k-points): 11 s (bands at 10 k-points) and 14 s (bands at 39 k-points) on 4 vCPUs (Intel Xeon 6975P-C).", "Our DFT code, HSE06 single point with band energies (8 atoms, 75 k-points, bands at 3 k-points): 88 s on 16 vCPUs (AMD EPYC).", "Our DFT code, r²SCAN single point with band energies (8 atoms, 75 k-points, bands at 4 k-points): 11 s on 4 vCPUs (AMD EPYC).", "Our DFT code, r²SCAN DFPT Γ-point phonons, permittivity and Born charges with their ground state (8 atoms, 5×5×5 k-mesh, 7×7×7 k-mesh for the density and further k-points of its own for the field's response): 1.7 min on 16 vCPUs (AMD EPYC).", "pydefect, finite-size charge corrections, 5 runs: 2 to 3 s each on 4 vCPUs (AMD EPYC), summing to 11 s.", "Its runs, timed or not, include those on the perfect crystal, and any on an element, but not those behind its hull of competing phases."]}}